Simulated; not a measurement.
{"formula": "YGaO3", "space_group": "Pnma", "property": "core-level binding energy in X-ray photoemission", "of": {"line": "O 1s"}, "method": {"name": "HSE06 without the valence electrons' spin–orbit coupling, with a core electron taken out of one atom in a supercell of 80 atoms, and the valence electrons relaxed (ΔSCF)", "program": "dft", "known_error": "In our tests without moments, this calculation in HSE06 missed 25 measured lines of B to Ti by 0.45 eV on average, mostly on the low side."}, "notes": ["The hole leaves the supercell charged. The DFT code adds 0.52 eV for its periodic images, with the electrons' permittivity of 4.1 to 4.2 that it gives in r²SCAN.", "Counted from the valence band's top, an energy tells as much of that top as of the atom's charge, and a spectrum that is counted from the Fermi level would lie higher.", "The sites of O are numbered as the structure lists them, and a value without a site is the mean over its atoms.", "The energies are the calculation's own, with no measured line to set their scale. In the supercell, the DFT code's search for a lower state of the electrons was off. Satellites, vibrations and surfaces are left out.", "The remaining notes are on the crystal's structure and ground state.", "The gap in r²SCAN is typically 20 to 30% too narrow, by our tests."], "values": {"binding_energy_from_the_valence_band_top_eV": 526.32, "binding_energy_from_the_valence_band_top_by_site_eV": {"O1": 526.35, "O2": 526.3}, "counted_from": "the valence band's top"}, "structure": {"cell": {"a": 5.535, "b": 7.547, "c": 5.256}, "sites": [["Y", "4c", 0.0671, 0.25, 0.4821], ["Ga", "4a", 0, 0, 0], ["O", "4c", 0.4651, 0.25, 0.6057], ["O", "8d", 0.197, 0.5543, 0.6952]], "relaxed_in": "r²SCAN", "starting_structure": "a calculated one from the Materials Cloud three-dimensional crystals database, as copied in the data set Massive Atomic Diversity"}, "ground_state": {"method": "r²SCAN", "program": "dft", "energy_above_hull_meV_per_atom": 31, "magnetic_order": "none"}, "notes_on_the_results": {"notes": ["The same calculation in plain r²SCAN gives a mean of 527.75 eV. Part of that difference is the core's own, and alike in all of the element's crystals."]}, "run_times": {"this_property": ["HSE06 single point (20 atoms, 32 k-points): 34 s on 16 vCPUs (AMD EPYC).", "r²SCAN DFPT permittivity and Born charges with their ground state (20 atoms, 54 k-points, 96-point k-mesh for the field's response in a reduced basis): 1.7 min on 16 vCPUs (AMD EPYC).", "pydefect, image-charge correction: 2 s on 4 vCPUs (AMD EPYC).", "HSE06 ΔSCF core-level binding energy from a ground state and a spin-polarised core-hole run, 2 runs (80 atoms, 8 k-points): 21 to 44 min each on 32 vCPUs (Intel Xeon).", "r²SCAN single point (20 atoms, 32 k-points): 8 s on 4 vCPUs (Intel Xeon).", "r²SCAN ΔSCF core-level binding energy from a ground state and a spin-polarised core-hole run, 2 runs (80 atoms, 8 k-points): 60 to 73 s each on 16 vCPUs (AMD EPYC).", "Together these used 35 vCPU-hours."]}}